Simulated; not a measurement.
{"formula": "CaFe4(PO4)4", "space_group": "P-1", "property": "altermagnetism and spin splitting", "method": {"name": "r²SCAN+U (U = 2.5 eV on Fe)", "program": "dft", "known_error": "Its classing of a given order agreed with a second analysis for all 137 antiferromagnets in our tests, so it is as sure as the calculated order and structure."}, "notes": ["In the calculated order, spins are parallel out to 3.19 Å, and opposed in all of the Fe1–Fe1 pairs at 3.46 Å and in none of the Fe1–Fe2 pairs at 4.58 Å. An element's sites are numbered as they come in the structure. The real crystal's pattern can be another.", "The remaining notes are on the crystal's structure and ground state.", "In our tests on oxides, the gap in r²SCAN with a U missed measured ones by 0.5 eV on average, and was about as often too wide as too narrow.", "r²SCAN+U can choose the wrong magnetic order, or give one to a crystal that really has none."], "caution": "The crystal's structure or ground state is in some doubt; see the notes after the results.", "values": {"is_altermagnet": false, "largest_spin_moment_within_a_sphere_μB": 3.89}, "structure": {"cell": {"a": 5.399, "b": 7.735, "c": 8.495, "alpha": 81.94, "beta": 91.22, "gamma": 105.05}, "sites": [["Ca", "1a", 0, 0, 0], ["Fe", "2i", 0.1362, 0.7216, 0.5292], ["Fe", "2i", 0.4305, 0.6779, 0.0393], ["P", "2i", 0.1351, 0.3519, 0.7995], ["P", "2i", 0.2948, 0.1411, 0.316], ["O", "2i", -0.0624, 0.5718, 0.3694], ["O", "2i", 0.1116, 0.7257, 0.0971], ["O", "2i", 0.1925, -0.0549, 0.3935], ["O", "2i", 0.2658, 0.1977, 0.8021], ["O", "2i", 0.0803, 0.2414, 0.3155], ["O", "2i", 0.3273, 0.4971, 0.8764], ["O", "2i", 0.4767, 0.7563, 0.5958], ["O", "2i", 0.3569, 0.1388, 0.1405]], "relaxed_in": "r²SCAN+U (U = 2.5 eV on Fe)", "starting_structure": "a calculated one from the Alexandria database"}, "ground_state": {"method": "r²SCAN+U", "program": "dft", "energy_above_hull_meV_per_atom": 71, "magnetic_order": "antiferromagnetic"}, "notes_on_the_results": {"notes": ["It isn't an altermagnet, since a translation takes one spin's atoms to the other's, which makes the two spins' bands the same at every k-point. None of the orders that were searched is one.", "The remaining notes are on the crystal's structure and ground state.", "The crystal's relaxation moved far from the starting structure."]}}